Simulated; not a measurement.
{"formula": "Sr3CrTi2O9", "space_group": "P-3m1", "property": "surface energy and band edges", "of": {"face": "(1 0 -1 0)", "terminations": ["half a plane of O, with SrCrO at 0.76 Å beneath it as cut", "half a plane of O, with SrTiO at 0.84 Å beneath it as cut"]}, "method": {"name": "r²SCAN on a slab, with HSE06 for the band edges that are marked so", "program": "dft"}, "notes": ["The cut leaves half of one plane on each side, and a face that ends in a whole plane can have very different values.", "The cut breaks 27.3 Sr–O (2.73 to 2.76 Å), 5.5 Cr–O (1.89 to 1.96 Å) and 5.5 Ti–O (1.97 Å) bonds per nm², for the two new faces together.", "The slab's two sides differ, so its energy and stress are their means, and any pair of numbers is in the order of the terminations.", "In r²SCAN+U (U = 1 eV on Cr and 1.4 eV on Ti) the crystal has a gap of 0.46 eV. Here it's relaxed and cut without the U, which our slabs keep only for closed shells, or for magnets with a clear gap. The slab's d or f electrons may still have settled in other orbitals than the crystal's, which isn't checked directly.", "The slab is bare and stoichiometric. A learned potential (PET-OMat) chose its cut and starting positions, from which r²SCAN relaxed it, with its middle held.", "The remaining notes are on the crystal's structure and ground state.", "r²SCAN can choose the wrong magnetic order, or give one to a crystal that really has none."], "caution": "Some of these results are doubtful; see the notes after them.", "structure": {"cell": {"a": 5.482, "c": 6.715}, "sites": [["Sr", "1a", 0, 0, 0], ["Sr", "2d", "1/3", "2/3", 0.3348], ["Cr", "1b", 0, 0, 0.5], ["Ti", "2d", "1/3", "2/3", 0.8307], ["O", "3e", 0.5, 0, 0], ["O", "6i", 0.1645, 0.8355, 0.664]], "relaxed_in": "r²SCAN", "starting_structure": "a calculated one from the Alexandria database", "slab": {"atoms": 90, "thickness_A": 28.6, "surface_cell": {"a": 5.46, "b": 6.72, "gamma": 90.0}}}, "values": {"mean_surface_energy_J_per_m2": null, "ionisation_energy_eV": null, "electron_affinity_eV": null}, "ground_state": {"method": "r²SCAN", "program": "dft", "energy_above_hull_meV_per_atom": 7, "magnetic_order": "antiferromagnetic"}, "notes_on_the_results": {"notes": ["The slab, or the cell that it's set against, may not have kept the crystal's state of spins and orbitals. So its figures are unreliable, and none is given as a value.", "The remaining notes are on the crystal's structure and ground state.", "In its magnetic order, a distortion strains the crystal by up to 0.7% and shifts atoms by up to 0.04 Å, which is averaged out in the structure that is given.", "Without a U, the gap in r²SCAN of a compound with moments on an open d shell can be several times too narrow."], "on_the_method": {"known_error": "None applies, since it gives no value."}}, "run_times": {"this_property": ["The learned potential PET-OMat, first guess at the structure, which DFT may not use (30 atoms): 11 s on 4 vCPUs (AMD EPYC).", "The learned potential PET-OMat, screening and relaxations of candidate slabs, 4 runs: from 83 s (at most 96 atoms, 1 face) to 11 min (at most 200 atoms, 5 faces) on 16 vCPUs (AMD EPYC), summing to 21 min.", "r²SCAN single point, 19 runs (spin-polarised): from 26 s (30 atoms, 108 k-points) to 13 min (90 atoms, 60 k-points, cell with vacuum) on 16 vCPUs (AMD EPYC), summing to 73 min.", "r²SCAN single point, 3 runs (90 atoms, 90 k-points, spin-polarised, cell with vacuum): 12 to 16 min each on 32 vCPUs (AMD EPYC), summing to 40 min.", "r²SCAN relaxation in a fixed cell, 11 runs (spin-polarised, cell with vacuum): from 3.4 min (60 atoms, 15 k-points, 9 steps) to 20 min (90 atoms, 20 k-points, 16 steps) on 16 vCPUs (AMD EPYC), summing to 1.8 h.", "HSE06 single point with band energies (30 atoms, 18 k-points, bands at 6 k-points, spin-polarised): 86 s on 16 vCPUs (AMD EPYC).", "r²SCAN single point with band energies (30 atoms, 18 k-points, bands at 1 k-point, spin-polarised): 25 s on 4 vCPUs (AMD EPYC).", "r²SCAN single point with band energies, 2 runs (spin-polarised): 20 s (30 atoms, 64 k-points, bands at 1 k-point) and 12 min (150 atoms, 12 k-points, bands at 17 k-points, cell with vacuum) on 16 vCPUs (AMD EPYC).", "HSE06 single point, 3 runs (spin-polarised, cell with vacuum): from 7.9 min (90 atoms, 4 k-points) to 13 min (60 atoms, 12 k-points) on 16 vCPUs (AMD EPYC), summing to 34 min.", "HSE06 single point, unfinished (60 atoms, 12 k-points, spin-polarised, cell with vacuum): 20 h on 16 vCPUs (AMD EPYC).", "Together these used 408 vCPU-hours.", "These runs were for 4 cuts of its faces together."]}}